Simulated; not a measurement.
{"formula": "Cu2ZnSiTe3S", "space_group": "Cm", "property": "phonon spectrum", "method": {"name": "harmonic phonons by finite displacements in r²SCAN", "program": "The DFT code for the forces and phonopy 4.13 for the dynamical matrices, with our own scripts for the force constants, their interpolation and the sums", "known_error": "In our tests of r²SCAN on insulators without moments, the highest optical frequency at Γ, without any longitudinal shift, was typically 1.3% from the measured one (91 crystals) and the entropy at 298 K 1.2% (62), with nine in ten within about 6 and 4%, but one soft polar mode was 30% too low. Those tests had phonopy's usual interpolation, and not this one, which hasn't been tested against measurement. It's least sure for the softest sound waves, which it can make too stiff or too soft, and so for the displacements, above all in layers, chains or molecules."}, "notes": ["The force constants are from frozen waves at 6 distinct wavevectors, on a superlattice that is at least 11 Å across.", "The LO–TO splitting is from Born charges and ε∞ found by perturbation theory with r²SCAN.", "The optical frequencies at Γ are without the shift of the longitudinal modes.", "The sums over the modes are given whether or not the crystal survives to each temperature, and leave out anharmonicity and thermal expansion.", "An instability between the calculated wavevectors could be missed, as could a weak one to a uniform strain.", "The Debye temperature is that of a Debye spectrum with the same mean frequency, and can lie far from the usual one, which rests on the sound waves.", "Wavevectors q are in the reciprocal axes of the conventional cell. After ≡ comes the shortest equivalent one.", "The values leave out spin–orbit coupling.", "The remaining notes are on the crystal's structure and ground state.", "r²SCAN puts Cu's and Ag's filled d levels too high, so such a compound's gap is typically 0.6 to 1.1 eV too narrow, and can close."], "values": {"has_imaginary_modes": false, "highest_frequency_cm-1": 436, "optical_frequencies_at_gamma_cm-1": [61, 63, 76, 91, 92, 98, 137, 146, 151, 157, 159, 170, 170, 173, 176, 221, 265, 277, 339, 344, 420], "highest_longitudinal_frequency_at_gamma_cm-1": 436, "frequencies_at_zone_boundary_cm-1": {"q = (1, 0, 1/2)": [42, 52, 53, 57, 59, 63, 80, 84, 126, 137, 142, 146, 154, 165, 169, 171, 175, 178, 219, 270, 279, 346, 358, 428], "q = (1, 0, 0) ≡ (0, 1, 0)": [45, 50, 51, 53, 57, 71, 86, 88, 129, 129, 136, 146, 157, 163, 170, 174, 175, 181, 226, 266, 276, 346, 352, 431], "q = (0, 0, 1/2)": [48, 53, 56, 59, 68, 76, 77, 81, 103, 121, 146, 154, 155, 162, 169, 171, 176, 176, 225, 263, 278, 350, 352, 432], "q = (1/2, 1/2, 1/2)": [53, 56, 60, 67, 74, 82, 89, 93, 110, 126, 139, 144, 149, 160, 165, 172, 174, 184, 221, 264, 280, 340, 348, 427], "q = (1/2, 1/2, 0)": [54, 58, 63, 67, 71, 83, 91, 93, 109, 118, 135, 144, 155, 164, 167, 171, 173, 184, 222, 264, 280, 340, 354, 420]}, "dispersion_cm-1": {"(ζ, 0, 0)": {"ζ = 0": [0, 0, 0, 62, 63, 76, 91, 93, 99, 139, 149, 151, 157, 160, 170, 171, 173, 176, 222, 270, 277, 339, 358, 421], "ζ = 1/4*": [26, 28, 52, 61, 70, 72, 85, 89, 101, 137, 143, 148, 159, 160, 170, 171, 175, 176, 222, 269, 278, 343, 355, 421], "ζ = 1/2*": [42, 46, 58, 64, 70, 81, 84, 91, 104, 133, 139, 142, 159, 162, 170, 173, 176, 176, 222, 267, 279, 348, 351, 422], "ζ = 3/4*": [48, 52, 52, 56, 65, 75, 83, 85, 128, 131, 134, 142, 157, 163, 169, 174, 176, 179, 225, 266, 277, 348, 351, 427], "ζ = 1": [45, 50, 51, 53, 57, 71, 86, 88, 129, 129, 136, 146, 157, 163, 170, 174, 175, 181, 226, 266, 276, 346, 352, 431]}, "(0, ζ, 0)": {"ζ = 0": [0, 0, 0, 61, 63, 76, 91, 92, 98, 137, 146, 152, 157, 159, 170, 170, 173, 184, 221, 265, 279, 344, 349, 420], "ζ = 1/4*": [20, 27, 43, 62, 66, 75, 89, 93, 98, 136, 144, 152, 155, 160, 169, 170, 171, 186, 221, 265, 279, 344, 349, 420], "ζ = 1/2*": [35, 50, 60, 63, 68, 78, 85, 90, 96, 136, 143, 148, 154, 161, 169, 170, 171, 186, 223, 264, 278, 344, 349, 423], "ζ = 3/4*": [43, 55, 58, 60, 62, 72, 77, 94, 112, 135, 141, 145, 156, 162, 170, 172, 174, 183, 225, 265, 277, 347, 349, 428], "ζ = 1": [45, 50, 51, 53, 57, 71, 86, 88, 129, 129, 136, 146, 157, 163, 170, 174, 175, 181, 226, 266, 276, 346, 352, 431]}, "(0, 0, ζ)": {"ζ = 0": [0, 0, 0, 61, 63, 76, 91, 92, 99, 138, 146, 151, 157, 160, 170, 170, 174, 176, 221, 267, 277, 339, 349, 427], "ζ = 1/8*": [18, 18, 29, 62, 62, 74, 90, 91, 98, 138, 146, 151, 158, 158, 170, 170, 174, 176, 222, 266, 277, 340, 349, 428], "ζ = 1/4*": [34, 34, 54, 61, 62, 71, 85, 86, 95, 136, 146, 153, 155, 160, 170, 170, 175, 176, 223, 265, 278, 344, 350, 429], "ζ = 3/8*": [44, 47, 58, 60, 68, 74, 80, 82, 96, 129, 146, 154, 155, 162, 169, 170, 176, 176, 225, 263, 278, 348, 352, 431], "ζ = 1/2": [48, 53, 56, 59, 68, 76, 77, 81, 103, 121, 146, 154, 155, 162, 169, 171, 176, 176, 225, 263, 278, 350, 352, 432]}}, "density_of_states": {"bin_width_cm-1": 25, "percent_of_modes": [0, 4, 17, 12, 3, 12, 21, 5, 4, 0, 4, 4, 0, 6, 3, 0, 2, 3]}, "mean_frequency_cm-1": 165, "mean_frequency_by_element_cm-1": {"Cu": 124, "Zn": 130, "Si": 320, "Te": 120, "S": 261}, "debye_temperature_of_the_mean_frequency_K": 316, "widest_gap_cm-1": 62, "branch_groups": [{"branches": 18, "range_cm-1": [0, 186], "kinetic_energy_percent": {"Te": 48, "Cu": 32, "Zn": 16}}, {"branches": 1, "range_cm-1": [219, 226], "kinetic_energy_percent": {"S": 46, "Si": 26, "Te": 15}}, {"branches": 2, "range_cm-1": [263, 280], "kinetic_energy_percent": {"S": 80}}, {"branches": 2, "range_cm-1": [339, 358], "kinetic_energy_percent": {"Si": 85}}, {"branches": 1, "range_cm-1": [420, 436], "kinetic_energy_percent": {"Si": 60, "S": 39}}], "zero_point_energy_meV_per_atom": 30.7, "vibrational_free_energy_meV_per_atom": {"50 K": 30, "100 K": 25, "200 K": 3, "298 K": -30, "600 K": -172, "1000 K": -420}, "vibrational_entropy_J_per_K_mol_atoms": {"50 K": 5.2, "100 K": 13.9, "200 K": 27.2, "298 K": 36.3, "600 K": 53.1, "1000 K": 65.7}, "isochoric_heat_capacity_J_per_K_mol_atoms": {"50 K": 8.9, "100 K": 16.3, "200 K": 21.7, "298 K": 23.3, "600 K": 24.5, "1000 K": 24.8}, "isochoric_specific_heat_at_298_K_J_per_g_K": 0.293, "mean_on_site_force_constant_N_per_m": {"Cu": 69, "Zn": 78, "Si": 186, "Te": 135, "S": 145}, "rms_displacement_along_one_axis_at_298_K_Å": {"Cu": 0.123, "Zn": 0.117, "Si": 0.092, "Te": 0.096, "S": 0.096}, "rms_displacement_along_one_axis_at_0_K_Å": {"Cu": 0.052, "Zn": 0.05, "Si": 0.05, "Te": 0.038, "S": 0.051}, "rms_displacement_by_axis_at_298_K_Å": {"Cu": {"a": 0.124, "b": 0.123, "c": 0.122}, "Zn": {"a": 0.121, "b": 0.112, "c": 0.119}, "Si": {"a": 0.094, "b": 0.092, "c": 0.091}, "Te": {"a": 0.098, "b": 0.095, "c": 0.097}, "S": {"a": 0.094, "b": 0.099, "c": 0.09}}}, "structure": {"cell": {"a": 8.15, "b": 8.236, "c": 7.008, "beta": 124.71}, "sites": [["Cu", "4b", 0, 0.2234, 0], ["Zn", "2a", 0.4683, 0, 0.4627], ["Si", "2a", 0.0046, 0, 0.4626], ["Te", "2a", 0.6222, 0, 0.2084], ["Te", "4b", 0.12, 0.2422, 0.7334], ["S", "2a", 0.1074, 0, 0.2331]], "relaxed_in": "r²SCAN", "starting_structure": "a calculated one from the Open Quantum Materials Database"}, "ground_state": {"method": "r²SCAN", "program": "dft", "energy_above_hull_meV_per_atom": 48, "magnetic_order": "none"}, "notes_on_the_results": {"notes": ["For the interpolation, each force constant, apart from the dipoles' part, which is summed by Ewald's method, is shared among its pair's periodic images, with weights that fall as the seventh power of their distance, and the shares are then adjusted to meet Born and Huang's conditions of rotational invariance and zero stress. That leaves the modes at the superlattice's own wavevectors as they were calculated.", "The zone's boundary is listed only where a wave doubles the cell. The softest mode there has 60% of its kinetic energy on Te and 40% on Cu, and moves the atoms mostly along a. Cu moves furthest.", "The dispersion's lines are in the reciprocal axes of the conventional cell, and run from Γ up to the wave that doubles the primitive cell. A point with * is interpolated, which is least sure for the lowest branches, and can make a real mode imaginary, or an imaginary one real. At ζ = 0 the longitudinal modes have their shift for that direction."]}, "run_times": {"this_property": ["r²SCAN single point (8 atoms, 288 k-points): 43 s on 4 vCPUs (AMD EPYC).", "r²SCAN single point, 120 runs: from 17 s (8 atoms, 288 k-points) to 78 s (16 atoms, 144 k-points) on 16 vCPUs, summing to 68 min.", "r²SCAN DFPT permittivity and Born charges with their ground state (8 atoms, 200 k-points, further k-points of its own for the field's response): 98 s on 16 vCPUs (AMD EPYC).", "phonopy, phonon spectrum and thermal properties from given force constants (8 atoms): 2 s on 4 vCPUs (Intel Xeon).", "phonopy, phonon spectrum and thermal properties from given force constants (8 atoms): 8 s on 1 vCPU (Intel Xeon).", "phonopy, phonon density of states from given force constants (8 atoms): 3 s on 1 vCPU (Intel Xeon).", "phonopy, phonon dispersion from given force constants (8 atoms): 1 s on 1 vCPU (Intel Xeon).", "Together these used 19 vCPU-hours."]}}